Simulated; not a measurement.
{"formula": "Tl2CeAg2Te4", "space_group": "C2/m", "property": "effective masses", "method": {"name": "r²SCAN+rVV10 without spin–orbit coupling or phonons, as the bare bands' conductivity masses, averaged over each edge's carriers at 300 K", "program": "The DFT code and BoltzTraP2 26.3.1"}, "notes": ["A carrier's mass is the harmonic mean over directions.", "The distance to the next band is the least at one k-point, among the states within 0.1 eV of the edge.", "A density-of-states mass gives the effective density of states at 300 K, and can lie under the conductivity mass where a band isn't parabolic.", "Spin–orbit coupling on its heavy atoms can change the masses markedly.", "Values are capped at 50 mₑ. A heavier mass is only rough, and the interpolation's noise can make it far too light.", "Coordinates of k are in the reciprocal axes of the conventional cell.", "The remaining notes are on the crystal's structure and ground state.", "r²SCAN leaves the 4f electron of trivalent Ce at the Fermi level, which can make an insulator a metal. A partly filled 4f shell has several states in r²SCAN, and a calculation can end in one that is up to 0.1 eV per atom above the lowest.", "The ground state's two gaps alone don't show whether spin–orbit coupling has inverted the bands.", "r²SCAN+rVV10 puts Cu's and Ag's filled d levels too high, so such a compound's gap is typically 0.6 to 1.1 eV too narrow, and can close."], "caution": "Some of these results are doubtful; see the notes after them.", "structure": {"cell": {"a": 15.523, "b": 4.468, "c": 9.984, "beta": 128.14}, "sites": [["Tl", "4i", 0.3704, 0, 0.3001], ["Ag", "4i", 0.31, 0, 0.6252], ["Ce", "2a", 0, 0, 0], ["Te", "4i", 0.0743, 0, 0.3677], ["Te", "4i", 0.3383, 0, 0.9319]], "relaxed_in": "r²SCAN+rVV10", "starting_structure": "a calculated one, made by putting other elements into a structure from the Materials Project or the Crystallography Open Database and relaxing it with the learned potential PET-OMat"}, "values": {"electron_mass_mₑ": 31, "electron_masses_by_direction_mₑ": {"along b": 12, "at 9° from the normal to the bc plane": "over 50", "at 9° from c": "over 50"}, "electron_density_of_states_mass_mₑ": 22, "effective_density_of_conduction_states_at_300_K_per_cm3": 2.5e+21, "conduction_bottom_at": "zone-boundary point k = (0.5, 0.5, 0)", "distance_to_the_next_conduction_band_eV": 0.01, "hole_mass_mₑ": 0.77, "hole_masses_by_direction_mₑ": {"along b": 0.33, "at 4° from a": 1.7, "at 4° from the normal to the ab plane": 3.8}, "hole_density_of_states_mass_mₑ": 1.2, "effective_density_of_valence_states_at_300_K_per_cm3": 3.4e+19, "valence_top_at": "zone-boundary point k = (1, 0, −0.5)", "distance_to_the_next_valence_band_eV": 0.2}, "ground_state": {"method": "r²SCAN+rVV10", "program": "dft", "energy_above_hull_meV_per_atom": 2, "magnetic_order": "none"}, "notes_on_the_results": {"notes": ["Electrons, whose edge lies at the zone-boundary point k = (0.5, 0.5, 0): 11.9 mₑ along b, 110 at 9° from the normal to the bc plane and 410 at 9° from c, with a harmonic mean of 31.4. Their density-of-states mass, with all bands and valleys, is 21.6 mₑ. At the edge's own wavevector, the next band lies 0.04 eV higher. Among the states within 0.1 eV of the edge, that vertical distance falls to about 0.01 eV.", "The gap of these bands, 0.24 eV, is well under HSE06's with spin–orbit coupling, 0.58, so their edges may be other states than the real ones, or have other shapes.", "The conduction band may be cerium's 4f, which r²SCAN misplaces.", "The remaining notes are on the crystal's structure and ground state.", "Its Ce comes out tetravalent, with no moment, which is doubtful in a compound without N, O, F or Cl: in our tests Ce was trivalent in all 30 such compounds that had a gap and a measured structure, though most of their formulas ask for that. So the real crystal, if it exists, may have moments on Ce, and then a narrower gap or none, whatever the method's usual error."], "on_the_method": {"known_error": "We have no test on bands as narrow as its electrons', whose masses depend strongly on the functional, and whose real carriers often hop as small polarons."}}, "run_times": {"this_property": ["r²SCAN+rVV10 single point with band energies, 5 runs (9 atoms, 96 k-points): from 9 s (bands at 64 k-points) to 16 s (bands at 320 k-points) on 16 vCPUs (AMD EPYC), summing to 62 s.", "BoltzTraP2, band interpolation and Boltzmann transport (9 atoms, 10 bands, 578 irreducible k-points): 7 s on 4 vCPUs (Intel Xeon).", "Together these used 17 vCPU-minutes."]}}